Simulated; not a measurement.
{"formula": "NiPt5Al2", "space_group": "Pbam", "property": "magnetocrystalline anisotropy and orbital moments", "method": {"name": "r²SCAN with spin–orbit coupling, in the projected form, by second variation, summed by tetrahedra, without the spins' canting", "program": "dft", "known_error": "On 20 ferromagnetic metals in our tests, given their measured structures and orders, it had the measured easy direction for 16 and the anisotropy constant within a factor of two for 10, but another order can reverse its sign. r²SCAN has no unique form for spins that can tilt. On 60 random magnets with small cells, in the DFT code but with smearing, older PAW data and coarser k-meshes, the spin–orbit part in its multicollinear form, which we trust less, differed from the projected form's by a median of 21%, and had the other sign for 6."}, "notes": ["With so heavy an element, second variation can be a third off a self-consistent result.", "The anisotropy is for 0 K, and includes the dipolar energy. We haven't tested the orbital moments against measurements.", "An element's sites are numbered as they come in the structure.", "The remaining notes are on the crystal's structure and ground state.", "r²SCAN can give a metal moments that are too large, or that the real one lacks, and can choose the wrong order."], "structure": {"cell": {"a": 5.412, "b": 10.781, "c": 3.888}, "sites": [["Ni", "2a", 0, 0, 0], ["Pt", "2c", 0, 0.5, 0], ["Pt", "4g", 0.0405, 0.2399, 0], ["Pt", "4h", 0.2254, 0.8848, 0.5], ["Al", "4h", 0.2269, 0.6275, 0.5]], "relaxed_in": "r²SCAN", "starting_structure": "a calculated one from the Alexandria database"}, "values": {"anisotropy_constant_MJ_per_m3": 2.38, "anisotropy_energy_meV_per_magnetic_atom": 1.7, "easy_axis": "c", "hard_axis": "b", "direction_is_clear_of_the_k_point_error": true, "spin_magnetisation_T": 0.14, "orbital_moments_μB": {"spins along c": {"Ni": 0.001, "Pt1": 0.035, "Pt2": 0.016, "Pt3": 0.024}, "spins along a": {"Ni": 0.002, "Pt1": 0.005, "Pt2": 0.026, "Pt3": 0.029}}}, "ground_state": {"method": "r²SCAN", "program": "dft", "energy_above_hull_meV_per_atom": 9, "magnetic_order": "ferromagnetic"}, "notes_on_the_results": {"notes": ["Spin–orbit coupling is added to the collinear state by second variation. In r²SCAN the spin moments within atomic spheres are Ni 0.89, Pt1 0.13, Pt2 0.12, Pt3 0.13 μB.", "The easiest direction is c. Spins along a cost 1.69 meV per magnetic atom more, and along b, the hardest, 1.86. The barrier between the first two is K = 2.38 MJ/m³, to within about 0.14 from the k-points and how they are summed.", "In meV per magnetic atom, the energy along a less that along c is made of +1.64 from spin–orbit coupling in second variation with smearing, +0.05 from removing the smearing and +0.00 from the dipolar fields between the atoms (without a sample's shape). Half the change in each element's spin–orbit energy is Ni −0.30, Pt +1.92, Al +0.00. That splits what two elements cause together equally between them, and would add up to the first part if second order were exact.", "Orbital moments are means over a site's atoms, projected on orthogonalised (Löwdin) atomic orbitals, in second variation, and positive where parallel to the atom's spin.", "The anisotropy field 2|K|/M would be 43.1 T and the hardness 12.46, but no field, magnetic hardness or energy product is given as a value where μ₀M is under 0.2 T.", "The dipolar part is summed over the spin density of the run without spin–orbit coupling. It leaves out each atom's field on itself, taking an atom to be all the points that lie nearest to it.", "In its projected form, r²SCAN sees the spin density only along the direction that is being tested, so a tilt of the spins away from that direction has no exchange field. Symmetry lets the spins cant when they lie along some of these directions. The projected form leaves out the energy of that canting, which can exceed the whole anisotropy, and reverse its sign.", "The finest k-mesh has 5,832 points. The directions' energies are summed on it by tetrahedra, which have no smearing but converge more slowly with the k-mesh. The density, the spin and orbital moments and the elements' shares have a Gaussian smearing of 0.1 eV. The PAW data and the cutoff, of 627 eV, are the defaults of the DFT code."]}, "run_times": {"this_property": ["r²SCAN single point (16 atoms, 216 k-points, spin-polarised): 59 s on 8 vCPUs (Intel Xeon).", "NumPy and SciPy, dipolar sum over the spin density: 8 s on 8 vCPUs (Intel Xeon).", "r²SCAN single point with force-theorem magnetic anisotropy, continued from the converged state, 2 runs (16 atoms, 216 k-points, spin-polarised): 9.9 min (1,728-point k-mesh for the non-self-consistent bands) and 17 min (5,832-point k-mesh for the non-self-consistent bands) on 8 vCPUs (Intel Xeon).", "Together these used 3.8 vCPU-hours."]}}